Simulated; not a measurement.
{"formula": "Ba2YInSe5", "space_group": "Cmc2_1", "property": "relaxed structure and ground state", "method": {"name": "vdW-DF-cx", "program": "VASP 6.6.1", "in_general": "The crystal is relaxed with density functional theory in VASP, a plane-wave PAW code, using vdW-DF-cx, a nonlocal van der Waals functional, with spin. DFT starts from a learned potential's guess (PET-MAD or PET-OMat) where that lies near the starting structure, and from the starting structure too where the guess goes far. A few collinear magnetic orders are tried wherever a moment survives, and the relaxation keeps the starting symmetry unless such an order lowers it. All this is at 0 K, for perfectly ordered crystals, without zero-point energy, spin–orbit coupling or a Hubbard U. VASP gives the energies, forces and stresses, and our own optimiser moves the atoms and the cell, with the stress corrected for the finite cutoff."}, "values": {"volume_Å3_per_atom": 29.04, "density_g_per_cm3": 5.55, "formation_energy_eV_per_atom": -1.695, "band_gap_eV": 1.05, "least_direct_gap_eV": 1.05, "magnetic_order": "none"}, "structure": {"cell": {"a": 4.255, "b": 18.592, "c": 13.215}, "sites": [["Ba", "4a", 0, 0.1178, 0], ["Ba", "4a", 0, 0.1328, 0.3688], ["Y", "4a", 0, 0.2103, 0.6656], ["In", "4a", 0, 0.4505, 0.246], ["Se", "4a", 0, 0.0489, 0.6296], ["Se", "4a", 0, 0.2916, 0.0253], ["Se", "4a", 0, 0.3124, 0.3157], ["Se", "4a", 0, 0.3582, 0.6823], ["Se", "4a", 0, 0.4938, 0.9214]], "relaxed_in": "vdW-DF-cx", "starting_structure": "a measured one from the Crystallography Open Database", "before_relaxation": {"space_group": "Cmc2_1", "cell": {"a": 4.252, "b": 18.74, "c": 13.271}, "sites": [["Ba", "4a", 0, 0.1171, 0], ["Ba", "4a", 0, 0.1325, 0.3682], ["Y", "4a", 0, 0.211, 0.6635], ["In", "4a", 0, 0.4481, 0.2447], ["Se", "4a", 0, 0.0502, 0.6319], ["Se", "4a", 0, 0.291, 0.0235], ["Se", "4a", 0, 0.313, 0.3119], ["Se", "4a", 0, 0.357, 0.6816], ["Se", "4a", 0, 0.4951, 0.9156]]}}, "measured": ["Measured at 153 K: a = 4.252 Å, b = 18.740 Å and c = 13.271 Å (Yin et al., Inorganic Chemistry, 2012; COD 4329518). The relaxed volume is 1.1% smaller. In the measured cell, the relaxed fractional coordinates put every atom within 0.07 Å of its measured place."], "notes_on_the_results": {"notes": ["Relaxed Ba₂YInSe₅: space group Cmc2_1, 18 atoms in the primitive cell, 29.04 Å³ per atom, 5.55 g/cm³", "Neighbours: Ba1 and Ba2 have 8 Se at 3.25 to 3.78 Å. Y has 6 Se at 2.76 to 3.04 Å [YSe₆ octahedron, uneven bonds, angles 83 to 98°]. In has 4 Se (1 at 2.54, 2 at 2.63 and 1 at 2.73 Å) [InSe₄, with angles of 94, 102, 108 and 122°]. Se1 has 2 In at 2.63 Å (108° apart), 1 Y at 3.04 Å and 2 Ba at 3.54 and 3.78 Å. Se2 has 2 Y at 2.82 Å (98° apart) and 3 Ba (1 at 3.25 and 2 at 3.28 Å). Se3 has 1 In at 2.73 Å, 2 Y at 2.94 Å and 3 Ba (1 at 3.41 and 2 at 3.48 Å). Se4 has 1 Y at 2.76 Å and 4 Ba (2 at 3.25 and 2 at 3.26 Å). Se5 has 1 In at 2.54 Å and 4 Ba (2 at 3.25 and 2 at 3.30 Å). The shortest Y–In distance is 3.82 Å.", "Formation energy: −1.695 eV per atom, from bcc Ba (space group Im-3m), hcp Y (space group P6_3/mmc), tetragonal In (space group I4/mmm) and trigonal Se (space group P3_121).", "Magnetism: no moments survive from a start with parallel spins.", "Band gap (vdW-DF-cx): 1.05 eV, direct, at Γ."]}, "run_times": {"this_calculation": ["VASP, vdW-DF-cx single point, 2 runs (18 atoms): 3.8 min (81 k-points) and 21 min (10 k-points, spin-polarised, light settings) on 32 vCPUs (Intel Xeon).", "The learned potential PET-OMat, finite-difference Hessian to precondition DFT's relaxation (18 atoms): 9 s on 4 vCPUs (AMD EPYC).", "VASP, vdW-DF-cx relaxation (18 atoms, 10 k-points, 14 steps): 22 min on 32 vCPUs (Intel Xeon).", "VASP, vdW-DF-cx single point with band energies (18 atoms, 20 k-points, bands at 52 k-points): 6.2 min on 32 vCPUs (AMD EPYC).", "Together these used 28 vCPU-hours."]}}